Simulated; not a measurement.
{"fragment": "PF3", "formula": "PF3", "covered_by": "Al(CH3)*, 8 in the cell, or 4.9 a nm²", "face": "NiAl(110)", "about": "Part of a network of reactions for the thermal atomic layer deposition of NiAl on itself. The slab was cut from the crystal at rev-vdW-DF2's lattice (a = 2.881 Å), and is 6.2 Å thick, with its lowest 50% of atoms held and Al and Ni outermost. In rev-vdW-DF2 it had the lowest surface energy of 8 endings of 5 low-index faces that aren't polar, each in its smallest cell, at chemical potentials midway between those of the film's equilibria with its two neighbouring solids. In rev-vdW-DF2's tests of this slab with Cl, CO and an adatom, a finer k-mesh than the energies' moved an energy of adsorption by up to 0.02 eV (1.2%), a wider cell (where the site was the same) by 0.01 eV (1.1%), and more held layers by 0.04 eV (2.9%), where the percentages are of those energies' mean size.", "method": "Plane-wave PAW DFT in our DFT code. rev-vdW-DF2 made the structures and vibrations, from starts that learned potentials proposed, and r²SCAN+rVV10, optB88-vdW and RPBE are single points on those structures. optB88-vdW is close kin to rev-vdW-DF2, so their agreement shows little. RPBE has no dispersion, so it binds large fragments too weakly, to the slab and to each other. A star marks what is adsorbed. Energies are electronic, with no zero-point energy unless they say so. PET-MAD ran with D3 dispersion. The slab is Al56Ni56, with its lowest 56 atoms held, in a cell of 1.64 nm² by 22.5 Å, with a dipole correction. Its k-mesh is 2×2 shifted for structures and 3×3 for energies, which are extrapolated from a Gaussian smearing of 0.2 eV. Each energy had a search for lower electronic states. rev-vdW-DF2's also tested for a magnet, and the other methods have spin only where it found one. In a bond or a structure the slab's atoms are marked (s) and the layer's (l), and z is from the slab's highest atom under the layer alone. Atoms count as bonded within 1.22 times the sum of their covalent radii plus 0.1 Å, and hollows of different stacking aren't told apart. Wavenumbers are with the slab held still, so by the reduced mass the stretch of a bond to one of its atoms is too low, by up to about half where that atom is much the lighter. The layer is held still too, so the stretch of a heavy atom's bond to one of its light atoms can be several times too low. The layer's copies are spectators, and whatever the equation names is added to them. Every structure has that same count, which stay whole on the slab but are arranged anew, and its energy is taken against the layer alone, as its own search arranged it, which needn't be the lowest way. What is added can squeeze the spectators into the rest of a small cell, which can cost more than on a wide face at this coverage. Only a metal atom that is added, bare or in a complex, may bond to spectators, and not if one of its ligands is their like. Any other bond to one counts as another species, and so as another step. Whether such a layer would form, or last at a process's temperature, isn't tested here.", "the_layer_alone_in_rev-vdW-DF2": {"copies_by_their_bonds": {"Al to 2 Al and 2 Ni": 8}}, "known_errors": ["Against 9 binding energies of H, O and small molecules on Ru, Rh and Ir, derived from measurements, the mean absolute error was 0.33 eV (29% of the mean size) in rev-vdW-DF2, 0.49 (43%) in r²SCAN+rVV10, 0.33 (29%) in optB88-vdW and 0.29 (25%) in RPBE. In rev-vdW-DF2, all of them were too strong. RPBE's error is mostly that of NH₃ and two alkanes, which it binds too weakly or not at all. In rev-vdW-DF2, 7 differences between them of over 0.2 eV (0.61 on average) were 25% off, and 100% had the right sign. So rev-vdW-DF2 missed our pass mark (0.2 eV and 25%, with differences under 50% off and 85% right in sign). Trends between faces are barely tested. No measured case had a halogen, a precursor or a large ligand, or was on Mo or a compound.", "That check is of clean faces. Among spectators only two values were checked, water's binding among O on Ru and CO's barrier to burning among O on Rh (with 0.44 of a layer, against the measured 0.5), and the mean absolute error was 0.18 eV (20% of the mean size) in rev-vdW-DF2, 0.33 (37%) in r²SCAN+rVV10, 0.18 (21%) in optB88-vdW and 0.27 (30%) in RPBE. These are too few for a pass.", "A lower arrangement may exist. A fragment that is no step's reactant has seldom had such a start.", "Of 161 random states and tops on covered faces, a search twice as long from another seed found one lower by over 0.1 eV for 29 (18%), by 1.12 eV at most, and only a higher one for 25. It found one for 1 of the 2 that had none.", "In 14 random cases with no spin in the narrower cells, VASP's r²SCAN+rVV10 gave the saddles' heights over their two ends within 0.008 eV of this program's on average (1.0% of their mean size), and 0.04 eV at worst."], "search": "The learned potential PET-MAD relaxed 70 starts, and then 32 changes to the lowest. Some were set aside, as it bonded to a spectator (19 starts); it broke up (3 starts). Another learned potential relaxed the lowest again. DFT relaxed 4 of the proposed structures.", "reaction": "PF3(g) → PF3*", "its_energy_eV": {"covered": {"rev-vdW-DF2": -1.1, "r²SCAN+rVV10": -1.4, "optB88-vdW": -1.12, "RPBE": -0.26, "range": "1.14 eV, 118% of their mean size (0.30 eV without RPBE)", "signs": "agree"}, "clean": {"rev-vdW-DF2": -1.03, "r²SCAN+rVV10": -1.39, "optB88-vdW": -1.01, "RPBE": -0.5}}, "rise_from_the_clean_face_eV": {"rev-vdW-DF2": -0.07, "r²SCAN+rVV10": -0.01, "optB88-vdW": -0.11, "RPBE": 0.24, "range": "0.35 eV, 326% of their mean size (0.10 eV without RPBE)", "signs": "differ, but only by RPBE's"}, "in_rev-vdW-DF2": {"bonded": "P to 1 Ni", "bonded_on_the_clean_face": "P to 1 Ni", "bonds_to_the_slab_Å": {"P2–Ni(s)": [2.07]}, "own_bonds_Å": {"F1–P2": 1.59, "P2–F3": 1.6, "P2–F4": 1.6}, "bader_charge_e": -0.24, "bader_charges_e": {"F1": -0.81, "P2": 2.21, "F3": -0.82, "F4": -0.82}, "work_function_eV": {"the_layer_alone": 4.13, "with_it": 4.27}, "wavenumbers_cm-1": "33 49 64 180 185 186 339 344 479 742 750 774", "to_the_nearest_spectators_Å": ["F3–Al(l) 3.39", "F4–Al(l) 3.63", "P2–Al(l) 4.27"], "structure_Å": "F1 0.00 0.00 2.87; P2 1.16 0.74 2.07; F3 2.36 0.14 2.95; F4 1.07 2.11 2.90; Ni(s) 1.23 0.77 0.00; Al(l) 4.95 -1.68 1.72; Al(l) -2.15 3.33 1.75; Al(l) 4.65 3.17 1.73"}, "notes": ["Some of the clean face's values are from a cell of another width."], "run_times": ["a search for a fragment's layers with the learned potential PET-MAD (212 atoms): 3,991 s on 16 vCPUs (AMD EPYC).", "anneals by molecular dynamics, and relaxations with a learned potential, and not DFT (152 atoms): 133 s on one shared H100.", "relaxations with a learned potential, and not DFT, 2 runs (152 to 156 atoms): 2 s each on one shared H100.", "rev-vdW-DF2 relaxation of a slab in our DFT code, 8 runs (152 to 156 atoms): 263 to 1,719 s each on 16 vCPUs (AMD EPYC, Intel Xeon).", "rev-vdW-DF2 single point on a slab in our DFT code, with a search for lower electronic states, 4 runs (152 to 156 atoms): 68 to 440 s each on 16 vCPUs (AMD EPYC, Intel Xeon).", "a search for a fragment's poses with the learned potential PET-MAD (116 atoms): 549 s on 16 vCPUs (AMD EPYC).", "a search for a fragment's poses among spectators with the learned potential PET-MAD (156 atoms): 1,102 s on 16 vCPUs (Intel Xeon).", "r²SCAN+rVV10 single point on a slab in our DFT code, with a search for lower electronic states, 2 runs (152 to 156 atoms): 257 to 437 s each on 16 vCPUs (AMD EPYC, Intel Xeon).", "optB88-vdW single point on a slab in our DFT code, with a search for lower electronic states, 2 runs (152 to 156 atoms): 117 to 204 s each on 16 vCPUs (Intel Xeon).", "RPBE single point on a slab in our DFT code, with a search for lower electronic states, 2 runs (152 to 156 atoms): 51 to 56 s each on 16 vCPUs (AMD EPYC).", "rev-vdW-DF2 force constants of an adsorbate by finite differences in our DFT code (156 atoms): 952 s on 16 vCPUs (Intel Xeon)."]}